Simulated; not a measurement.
{"title": "A matched pair for the selective deposition of Ru: RuCpEt(CO)₂, with no inhibitor, on Co(0001) and on SiO₂", "precursor": "RuCpEt(CO)₂ [dicarbonyl(cyclopentadienyl)(ethyl)ruthenium]", "co-reactant": "H₂ [hydrogen]", "series": ["Selective deposition: RuCpEt(CO)₂ [dicarbonyl(cyclopentadienyl)(ethyl)ruthenium], with no inhibitor, on two surfaces. The first is each member in turn, and the second is amorphous SiO₂ with 4.1 OH per nm²", "Selective deposition: each precursor, with no inhibitor, on two surfaces. The first is bare Co(0001), and the second is amorphous SiO₂ with 4.1 OH per nm²"], "method": "Plane-wave PAW DFT, on periodic slabs. Learned potentials quenched any glass and proposed the poses and paths, and r²SCAN+rVV10 refined the lowest, so it gives the structures, bond lengths and charges. The other functionals' energies are single points on those structures, with hybrids only where the slab has a gap. A lower pose or path may exist, and only a few sorts of first reaction were searched.", "known_errors": "Such calculations failed our test of whether they predict a measured selectivity. A kinetic rule, which we fixed beforehand, turned their energies into a call of growth on one surface, on the other, or with no selectivity. It was right for 22 of 50 published cases (44%), where always saying “no selectivity” is right for 25. Of the 25 selective cases it got 6 and had 3 backwards, and it called 9 of the other 25 selective. Where all the functionals agreed it was right for 19 of 38. On 24 further cases it got 11, as does that same guess. This tests the slabs, the energies and that rule together, and says nothing of any one energy's accuracy. The simpler comparisons of rates that are given here weren't tested themselves, and neither they nor the methods' agreement should be read as a forecast of whether or where a film grows. Each surface is one small, ideal patch, which is taken to stay as it is. A rate is that of the most reactive site that was found, however scarce, so a face with few such sites can seem as reactive as one with many. Steps, grain boundaries, dirt, later reactions, the precursor's decomposition in the gas and the growth of nuclei are left out, so a ratio of first steps' rates isn't a film's selectivity. This method's transition states missed our check against measurements: r²SCAN+rVV10 put 18 of 19, mostly of small molecules on silicon and metals, lower against the gas than experiments do, and was off by 0.38 eV on average (76% of their mean size, or 3.7 decades in a rate at 250 °C), and rev-vdW-DF2 by 0.30 eV (59%). A second check judged r²SCAN+rVV10's mean errors by pass marks that we fixed beforehand. Its measurements are mostly of small molecules, and its desorptions mostly of weakly bound ones, near 200 K. The 55 free-energy barriers to desorption from metals were 22% off, mostly too high, which passes, but is no better than guessing one value for all (rev-vdW-DF2 was 30% off, mostly too low, and misses). Without Au and Ag r²SCAN+rVV10's error is 32%, which would miss. The 31 on bare oxides and graphite were 18% off, which passes (rev-vdW-DF2 was 29% off, and misses). The 20 prefactors of desorption were 1.5 decades off, mostly too high, which only just passes, but is no better than guessing one value for all. The 16 free-energy barriers to a first reaction on metals were 26% off, mostly too low, which misses (rev-vdW-DF2 was 26% off, mostly too low, and misses). The 14 free-energy barriers to a layer's decomposition on metals were 51% off, mostly too high, which misses, and is no better than guessing one value for all (rev-vdW-DF2 was 50% off, and misses). The worst was four times too high, in a perfect layer that left its fragments no free site, and 3 more layers gave no value. The 10 chances that a precursor reacts at a collision were 4.2 decades off, too high in 8, which misses, and is no better than guessing one value for all (rev-vdW-DF2 was 4.0 decades off, too high in 8, and misses). About half of those references are our estimates from the dose that saturates a face, whereas the calculation is for its best site. The 12 chances that H₂ or CH₄ reacts at a collision with a metal were 1.6 decades off, too high in 12, which passes (rev-vdW-DF2 was 1.0 decades off, too high in 10, and passes). The 43 full layers' densities were 27% off, which misses. On metals the outcome was right for 42 of 43 molecules that react on heating, and 18 of 27 that leave whole, which misses. Another 5 of its slowest cases hadn't ended. No rate was checked for a precursor of Mo, Ru or Hf, on a native oxide, or for any precursor on a layer. The SiO₂ slab isn't in its lowest form. The values here count from the slab as it was prepared, unless they say otherwise.", "definitions": "Energies are electronic ones, in eV, with no zero-point term. A binding energy, a top and a reaction energy count from the surface and the molecule apart, and are negative where they lie lower. A reaction's top is its highest saddle, or what stands in for one, and its products may lie higher still. Its barrier is that top above the whole molecule's bound state, as it's given. No barrier was searched between that state and the gas or a path's start, so the desorption barrier is taken as the binding's size. A reaction's values are those of the site where its path was followed, and its product may lie lower at another. A table of the fastest reaction's rates takes each method's own fastest at each temperature. A star marks what is bound to the surface, and ·H a molecule or ligand that has taken up a hydrogen.", "rates": {"about": "Rates are by transition-state theory, from each named method's energies on r²SCAN+rVV10's structures, with a value for each temperature. The spread is the range of the methods' logarithms. rev-vdW-DF2 and optB88-vdW are close kin, so their agreement shows little. Gases are ideal, with their translation, rigid rotation, symmetry number and spin. Calculated vibrations are r²SCAN+rVV10's harmonic ones, of the whole molecule and of the surface's light atoms that it engages. A small imaginary one counts as real, and any under 50 cm⁻¹ is raised to that. Estimated vibrations come from a rule of ours, which turns a gas's rigid motions into soft vibrations and is fitted to calculated ones, so their prefactors are only typical ones. On 919 calculated states, most of them outside that fit, it misses the free energy's thermal part by 12% on average (about 13-fold in a rate at 280 °C), and by far more with bulky ligands, so it's shifted to match a like calculated state where there is one. Where H₂ meets a precursor's fragment, the estimate for a top or an added product is instead the median of the like calculated ones, which misses those by 7% on average. Every site is taken to cover 0.2 nm², to match the calculated one, to ignore its neighbours and to trap each molecule that strikes it while it's empty. Desorption follows from that by detailed balance. “At once” marks a constant over kT/h, about 10¹³ s⁻¹, where this theory fails and no spread is given. A reaction's rate is how fast an unreacted site is converted for good, if that were its only reaction. A product can fall back until its by-product leaves, or until a further step uses it up, which is assumed to take a second. Only the time that a site spends unreacted is counted, so a rate can exceed that step's. An H atom that splits off an arriving molecule on a metal is assumed not to return. The rate includes the wait for a molecule, so it can't exceed the collisions, and methods that all reach that limit may still differ on the barrier. Tunnelling, other conformers and a weakly bound molecule's free gliding are left out, so the spread isn't the whole error. These are single steps on an ideal face, and not rates of growth.", "celsius": [150, 250, 350], "pressures_Pa": {"precursor": 10, "co-reactant": 100}}, "surfaces": {"Co(0001)": {"is": "bare Co(0001)", "work_function_eV": {"r²SCAN+rVV10": 5.11}}, "SiO₂": {"is": "amorphous SiO₂ with 4.1 OH per nm²", "note": "This is one patch of 1.5 nm² of one glass, whose sites differ from each other and from other patches'. It has strained small rings, and hollows about 5 Å deep.", "slab's_band_edges_from_the_vacuum_eV": {"r²SCAN+rVV10": {"highest_filled": -8.15, "lowest_empty": -1.93}, "HSE06-D3(BJ)": {"highest_filled": -9.09, "lowest_empty": -1.75}}}}, "precursor_on_the_clean_surfaces": {"Co(0001)": {"cell": "0.84 nm², 64 atoms before the gas, 3×3 k-points and 540 eV", "whole_molecule": {"held_by": "5 bonds between its C and the face's Co, 3 bonds between its Ru and the face's Co and 2 bonds between its O and the face's Co", "shortest_distances_Å": {"its C to the face's Co": 1.84, "its Ru to the face's Co": 2.67, "its O to the face's Co": 2.1}, "its_most_stretched_bond": "C–O, by 9%", "bader_charge_of_the_bound_molecule_e": -1.07, "binding_energy_eV": {"r²SCAN+rVV10": -2.29, "rev-vdW-DF2": -2.0, "optB88-vdW": -1.93, "spread": "0.36 eV (16%)"}, "vibrations": "calculated", "desorption": {"log10_prefactor_per_second_at_250_C": 19.5, "log10_rate_constant_per_second": {"r²SCAN+rVV10": [-7.5, -2.3, 1.1], "rev-vdW-DF2": [-4.0, 0.5, 3.6], "optB88-vdW": [-3.2, 1.2, 4.1], "spread": [4.3, 3.5, 3.0]}}}, "fastest_reaction_by_r²SCAN+rVV10_at_250_C": {"equation": "RuCpEt(CO)₂ → C₉H₉O₂Ru* + H*, by C–H scission", "doubts": ["Some of these results are doubtful; see the notes after them."], "sort": "scission of one of its C–H bonds", "lengths_at_its_top_Å": {"C–H, parting": 1.58}, "bader_charge_of_the_gas's_atoms_at_its_end_e": -1.32, "barrier_eV": {"r²SCAN+rVV10": 0.35, "rev-vdW-DF2": 0.27, "optB88-vdW": 0.34, "spread": "0.08 eV (23%)"}, "top_eV": {"r²SCAN+rVV10": -1.94, "rev-vdW-DF2": -1.73, "optB88-vdW": -1.59, "spread": "0.35 eV (18%)"}, "reaction_energy_eV": {"r²SCAN+rVV10": -2.07, "rev-vdW-DF2": -1.94, "optB88-vdW": -1.83, "spread": "0.24 eV (12%)"}, "vibrations": "calculated and estimated", "log10_prefactor_per_second_at_250_C": 13.5, "notes_on_the_results": {"doubts": ["By r²SCAN+rVV10 at 250 °C its H could return within a second, so its rate holds only if that H is carried off."]}}, "log10_rate_of_the_fastest_reaction_per_site_per_second": {"r²SCAN+rVV10": [4.2, 4.2, 4.1], "rev-vdW-DF2": [4.2, 4.2, 4.1], "optB88-vdW": [4.2, 4.2, 4.1], "spread": [0.0, 0.0, 0.0]}, "other_reactions": [{"equation": "RuCpEt(CO)₂ → Ru(C₅H₅)Et(CO)* + CO*", "doubts": ["Some of these results are doubtful; see the notes after them."], "r²SCAN+rVV10": {"top_eV": -2.15, "reaction_energy_eV": -2.75}, "notes_on_the_results": {"doubts": ["Its reaction energy is that of a lower form of the product, to which no way was calculated."]}}, {"equation": "RuCpEt(CO)₂ → Ru(C₅H₅)(CO)₂* + Et*", "doubts": ["Some of these results are doubtful; see the notes after them."], "r²SCAN+rVV10": {"top_eV": -1.51, "reaction_energy_eV": -3.02}, "notes_on_the_results": {"doubts": ["Its reaction energy is that of a lower form of the product, to which no way was calculated."]}}]}, "SiO₂": {"cell": "1.45 nm², 101 atoms before the gas, 1×1 k-points and 540 eV", "doubts": ["Some of these results are doubtful; see the notes after them."], "whole_molecule": {"held_by": "2 hydrogen bonds between its O and the face's H", "shortest_distances_Å": {"its O to the face's H": 1.78}, "bader_charge_of_the_bound_molecule_e": 0.03, "binding_energy_eV": {"r²SCAN+rVV10": -1.08, "rev-vdW-DF2": -0.96, "optB88-vdW": -1.32, "HSE06-D3(BJ)": -1.16, "ωB97M-V": -1.03, "spread": "0.36 eV (33%)"}, "vibrations": "calculated", "desorption": {"log10_prefactor_per_second_at_250_C": 19.2, "log10_rate_constant_per_second": {"r²SCAN+rVV10": [7.8, 10.0, 11.4], "rev-vdW-DF2": [9.1, 11.1, 12.4], "optB88-vdW": [4.9, 7.6, 9.5], "HSE06-D3(BJ)": [6.8, 9.2, 10.8], "ωB97M-V": [8.3, 10.4, 11.8], "spread": [4.2, 3.5, 2.9]}}}, "fastest_reaction_by_r²SCAN+rVV10_at_250_C": {"equation": "O–H* + RuCpEt(CO)₂ → O–Ru(C₅H₅)(CO)₂* + C₂H₆", "doubts": ["Its top is the highest structure on the lowest way through all that DFT's search calculated, and may be no true saddle.", "Some of these results are doubtful; see the notes after them."], "sort": "exchange of its Et with the face's O–H", "lengths_at_its_top_Å": {"O–H, parting": 1.42, "Ru–C, parting": 2.34, "H–C, forming": 1.39, "Ru–O, forming": 3.1}, "barrier_eV": {"r²SCAN+rVV10": 1.19, "rev-vdW-DF2": 1.11, "optB88-vdW": 1.16, "HSE06-D3(BJ)": 1.22, "ωB97M-V": 1.09, "spread": "0.13 eV (11%)"}, "top_eV": {"r²SCAN+rVV10": 0.11, "rev-vdW-DF2": 0.14, "optB88-vdW": -0.16, "HSE06-D3(BJ)": 0.06, "ωB97M-V": 0.06, "spread": "0.30 eV (273%)"}, "reaction_energy_with_the_by_product_in_the_gas_eV": {"r²SCAN+rVV10": -1.17, "rev-vdW-DF2": -1.12, "optB88-vdW": -1.42, "HSE06-D3(BJ)": -1.27, "ωB97M-V": -1.4, "spread": "0.30 eV (26%)"}, "desorption_barrier_of_the_by_product_eV": {"r²SCAN+rVV10": 0.19, "rev-vdW-DF2": 0.16, "optB88-vdW": 0.24, "HSE06-D3(BJ)": 0.19, "ωB97M-V": 0.19, "spread": "0.08 eV (42%)"}, "vibrations": "calculated", "log10_prefactor_per_second_at_250_C": 14.1, "notes_on_the_results": {"doubts": ["An approximate top stands in for its transition state, so its rate is rough."]}}, "log10_rate_of_the_fastest_reaction_per_site_per_second": {"r²SCAN+rVV10": [-2.1, -2.0, -1.8], "rev-vdW-DF2": [-2.5, -2.2, -2.0], "optB88-vdW": [1.0, 0.6, 0.4], "HSE06-D3(BJ)": [-1.5, -1.5, -1.4], "ωB97M-V": [-1.5, -1.4, -1.4], "spread": [3.5, 2.8, 2.4]}, "other_reactions": [{"equation": "O–H* + RuCpEt(CO)₂ → O–RuEt(CO)₂* + CpH", "doubts": ["Some of these results are doubtful; see the notes after them."], "r²SCAN+rVV10": {"top_eV": 0.49, "reaction_energy_with_the_by_product_in_the_gas_eV": 1.08, "the_same_with_the_product_settled_to_a_lower_form_which_the_rates_do_not_use_eV": 0.85}, "notes_on_the_results": {"doubts": ["Its rate has the by-product leave before the product takes its settled form, which has more bonds to the face. If the two go together, the reaction may last more readily than its rate says, by up to 2.1 decades in r²SCAN+rVV10 at 250 °C."]}}, {"equation": "RuCpEt(CO)₂ → Ru(C₅H₅)Et(CO)* + CO", "r²SCAN+rVV10": {"top_eV": 1.34, "reaction_energy_with_the_by_product_in_the_gas_eV": 1.46, "the_same_with_the_product_settled_to_a_lower_form_which_the_rates_do_not_use_eV": 1.31}}], "notes_on_the_results": {"doubts": ["D3's coefficients for Ru switch near these structures, by a step of about 0.08 eV for each such atom, so HSE06-D3(BJ)'s values are less sure."]}}}, "co_reactant_on_the_clean_surface": {"Co(0001)": {"cell": "0.84 nm², 64 atoms before the gas, 3×3 k-points and 510 eV", "whole_molecule": {"held_by": "2 bonds between its H and the face's Co", "shortest_distances_Å": {"its H to the face's Co": 1.62}, "its_most_stretched_bond": "H–H, by 18%", "bader_charge_of_the_bound_molecule_e": -0.08, "binding_energy_eV": {"r²SCAN+rVV10": -0.34, "rev-vdW-DF2": -0.27, "optB88-vdW": -0.21, "spread": "0.13 eV (38%)"}, "vibrations": "calculated", "desorption": {"log10_prefactor_per_second_at_250_C": 14.1, "log10_rate_constant_per_second": {"r²SCAN+rVV10": [10.8, 11.4, 11.9], "rev-vdW-DF2": [11.6, 12.1, 12.4], "optB88-vdW": [12.4, 12.7, 12.9], "spread": [1.6, 1.3, 1.0]}}}, "fastest_reaction_by_r²SCAN+rVV10_at_250_C": {"equation": "H₂ → H* + H*", "doubts": ["Some of these results are doubtful; see the notes after them."], "sort": "scission of its H–H bond", "lengths_at_its_top_Å": {"H–H, parting": 1.14}, "bader_charge_of_the_gas's_atoms_at_its_end_e": -0.71, "barrier_eV": {"r²SCAN+rVV10": 0.06, "rev-vdW-DF2": 0.06, "optB88-vdW": 0.09, "spread": "0.03 eV"}, "top_eV": {"r²SCAN+rVV10": -0.27, "rev-vdW-DF2": -0.21, "optB88-vdW": -0.11, "spread": "0.16 eV (59%)"}, "reaction_energy_eV": {"r²SCAN+rVV10": -1.28, "rev-vdW-DF2": -0.98, "optB88-vdW": -0.89, "spread": "0.39 eV (30%)"}, "vibrations": "calculated", "notes_on_the_results": {"doubts": ["By r²SCAN+rVV10 at 250 °C its H could return within a second, so its rate holds only if that H is carried off."]}}, "log10_rate_of_the_fastest_reaction_per_site_per_second": {"r²SCAN+rVV10": [6.3, 6.2, 6.2], "rev-vdW-DF2": [6.2, 6.2, 6.1], "optB88-vdW": [6.1, 6.0, 5.9], "spread": [0.2, 0.2, 0.3]}}}, "co_reactant_on_what_the_precursor_leaves_at_250_C": {"SiO₂": {"the_fragment": "It's the product of O–H* + RuCpEt(CO)₂ → O–Ru(C₅H₅)(CO)₂* + C₂H₆. The fragment is taken as given. By r²SCAN+rVV10 at 250 °C and 10 Pa it forms at 10^-2.0 s⁻¹ for each site. That first reaction has doubts of its own. An atom that is called the face's may be the fragment's.", "cell": "1.45 nm², 115 atoms before the gas, 1×1 k-points and 540 eV", "whole_molecule": {"held_by": "no bond or hydrogen bond, going by distances", "shortest_distances_Å": {"its H to the face's H": 2.19}, "bader_charge_of_the_bound_molecule_e": 0.01, "binding_energy_eV": {"r²SCAN+rVV10": -0.1, "rev-vdW-DF2": -0.09, "optB88-vdW": -0.11, "HSE06-D3(BJ)": -0.11, "ωB97M-V": -0.1, "spread": "0.02 eV (20%)"}, "vibrations": "calculated", "desorption": {"log10_rate_constant_per_second": {"r²SCAN+rVV10": ["at once", "at once", "at once"], "rev-vdW-DF2": ["at once", "at once", "at once"], "optB88-vdW": ["at once", "at once", 13.1], "HSE06-D3(BJ)": ["at once", "at once", 13.1], "ωB97M-V": ["at once", "at once", "at once"]}}}, "fastest_reaction_by_r²SCAN+rVV10_at_250_C": {"equation": "Ru(C₅H₅)(CO)₂* + H₂ → RuH(C₅H₅)(CO)₂* + H*, with that H on an atom that held the fragment, and then RuC₇H₆O₂ leaves to the gas", "doubts": ["Some of these results are doubtful; see the notes after them."], "sort": "scission of its H–H bond across the fragment's bond to the face", "lengths_at_its_top_Å": {"H–H, parting": 0.76, "H–O, forming": 2.11, "Ru–H, forming": 2.37}, "barrier_eV": {"r²SCAN+rVV10": 1.15, "rev-vdW-DF2": 1.13, "optB88-vdW": 1.13, "HSE06-D3(BJ)": 1.19, "ωB97M-V": 1.19, "spread": "0.06 eV (5%)"}, "top_eV": {"r²SCAN+rVV10": 1.06, "rev-vdW-DF2": 1.04, "optB88-vdW": 1.02, "HSE06-D3(BJ)": 1.08, "ωB97M-V": 1.09, "spread": "0.07 eV (7%)"}, "reaction_energy_with_the_by_product_in_the_gas_eV": {"r²SCAN+rVV10": 0.25, "rev-vdW-DF2": 0.29, "optB88-vdW": 0.64, "HSE06-D3(BJ)": 0.24, "ωB97M-V": 0.35, "spread": "0.40 eV (160%)"}, "desorption_barrier_of_the_by_product_eV": {"r²SCAN+rVV10": 0.9, "rev-vdW-DF2": 0.83, "optB88-vdW": 1.1, "HSE06-D3(BJ)": 1.02, "ωB97M-V": 0.96, "spread": "0.27 eV (30%)"}, "vibrations": "calculated", "log10_prefactor_per_second_at_250_C": 12.0, "notes_on_the_results": {"doubts": ["Its by-product was taken away and the rest relaxed. A short scan of any bond that held it met nothing harder than the reaction itself, but no saddle was searched for, so the rate is an upper limit."]}}, "log10_rate_of_the_fastest_reaction_per_site_per_second": {"r²SCAN+rVV10": [-8.7, -6.1, -4.4], "rev-vdW-DF2": [-8.5, -6.0, -4.2], "optB88-vdW": [-8.3, -5.8, -4.1], "HSE06-D3(BJ)": [-8.9, -6.3, -4.5], "ωB97M-V": [-9.0, -6.4, -4.6], "spread": [0.7, 0.6, 0.5]}, "other_reactions": [{"equation": "Ru(C₅H₅)(CO)₂* + H₂ → RuH(CO)₂* + CpH", "r²SCAN+rVV10": {"top_eV": 1.81, "reaction_energy_with_the_by_product_in_the_gas_eV": 1.3}, "notes_on_the_results": {"doubts": ["At its path's end the fragment's metal has lost its last bond to the face, which the equation doesn't show."]}}]}}, "comparison": {"about": "These are calculated steps on ideal slabs, and no forecast of whether or where a film grows, even where the methods agree. A rule that we built on such steps called 22 of 50 published cases of selective deposition rightly (44%), where always saying “no selectivity” gets 25. What follows comes from the same states as the rates above. The precursor's uptake is how often an empty site gains it for at least a second. Where the bound molecule stays that long, every collision is assumed to count, less any that a calculated saddle before that state turns back. Otherwise it's the collisions times the chance of its likeliest reaction that leaves its central atom there. It has a range where a product can fall back or carry that atom off, or where the whole molecule, if it ignored its neighbours, would fill most sites but leaves within a second, as the further step that uses that state up takes a second or no time. Where r²SCAN+rVV10 has a by-product leave within that second, its calculated exit is the further step, and gives no range.", "log10_of_the_precursor's_uptake_on_Co(0001)_over_that_on_SiO₂": {"r²SCAN+rVV10": [6.3, 6.1, 5.9], "rev-vdW-DF2": [6.7, 6.4, 6.2], "optB88-vdW": [3.1, 3.5, 3.8], "spread": [3.6, 2.9, 2.4]}, "at_250_C": "By r²SCAN+rVV10, on Co(0001) the precursor binds by 2.3 eV and stays, and is assumed to be taken up at every collision, which is an upper limit, as any barrier on its way in is left out. On SiO₂ the precursor is taken up by reacting (O–H* + RuCpEt(CO)₂ → O–Ru(C₅H₅)(CO)₂* + C₂H₆), at very roughly 10^-2 s⁻¹. On SiO₂ the top is approximate, so the rate is rough. Its calculated uptake is at least tenfold faster on Co(0001) by all 3 methods. It's over 1 s⁻¹ on both by optB88-vdW."}, "run_times": {"about": "Measured hours of all the calculations that this pair draws on, most of which other records share. A card is a GPU.", "programs": ["dft", "dft", "PET-MAD-S 1.6.0", "PET-OMat-S 1.0.0", "simple-dftd3 1.7"], "r²SCAN+rVV10": {"core_hours": 1477.66, "card_hours": 0.09}, "rev-vdW-DF2": {"core_hours": 33.47}, "optB88-vdW": {"core_hours": 44.15}, "HSE06-D3(BJ)": {"core_hours": 2.03, "card_hours": 0.11}, "ωB97M-V": {"core_hours": 4.29, "card_hours": 0.27}, "searches, and other runs": {"core_hours": 286.41, "card_hours": 0.25}}}